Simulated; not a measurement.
{"formula": "TlCeTe2", "space_group": "R-3m", "property": "band gap", "method": {"name": "HSE06, without phonons or spin–orbit coupling", "program": "dft", "known_error": "We have no test on such magnets, and in our tests on 44 magnetic insulators of 3d metals HSE06 missed the measured gap by 0.7 eV on average."}, "notes": ["Whether the gap is direct is judged in the zone of the magnetic cell, which is twice as large as the crystal's primitive cell and folds its bands.", "Spin–orbit coupling, which is left out, splits a partly filled f shell, and may change this gap markedly.", "The remaining notes are on the crystal's structure and ground state.", "r²SCAN leaves the 4f electron of trivalent Ce at the Fermi level, which can make an insulator a metal. A partly filled 4f shell has several states in r²SCAN, and a calculation can end in one that is up to 0.1 eV per atom above the lowest.", "r²SCAN+rVV10 can choose the wrong magnetic order, or give one to a crystal that really has none."], "values": {"band_gap_eV": 1.36, "gap_type": "direct", "least_direct_gap_eV": 1.36, "band_gap_with_spin_orbit_eV": null}, "structure": {"cell": {"a": 4.591, "c": 24.121}, "sites": [["Tl", "3a", 0, 0, 0], ["Ce", "3b", 0, 0, 0.5], ["Te", "6c", 0, 0, 0.2411]], "relaxed_in": "r²SCAN+rVV10", "starting_structure": "a calculated one from the Open Quantum Materials Database"}, "ground_state": {"method": "r²SCAN+rVV10", "program": "dft", "energy_above_hull_meV_per_atom": 0, "band_gap_eV": 0.98, "band_gap_with_spin_orbit_eV": 0.89, "magnetic_order": "antiferromagnetic"}, "notes_on_the_results": {"notes": ["HSE06 with spin–orbit coupling isn't set up here for magnets. The change that the coupling makes in r²SCAN+rVV10 would leave a gap of 1.28 eV, but what it does to this partly filled shell there needn't hold in HSE06."]}, "run_times": {"this_property": ["HSE06 single point with band energies, 2 runs (8 atoms, 30 k-points, bands at 7 k-points, spin-polarised): 3.5 to 7.5 min each on 16 vCPUs.", "PBEsol+U single point, 2 runs (8 atoms, 10 k-points, spin-polarised): 6 to 72 s each on 4 vCPUs.", "PBEsol+U search for the lowest filling of the orbitals (8 atoms, 10 k-points, spin-polarised, light settings): 14 s on 4 vCPUs (AMD EPYC).", "Together these used 3.0 vCPU-hours."]}}